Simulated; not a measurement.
{"formula": "GdOI", "space_group": "P4/nmm", "property": "Mössbauer parameters", "of": {"nucleus": "155Gd"}, "method": {"name": "r²SCAN+rVV10", "program": "dft", "known_error": "In our tests its isomer shifts missed 17 measured ones by 0.02 mm/s on average, of a range of 0.7."}, "notes": ["The parameters are for atoms at rest. Velocities are for the γ ray of 86.5 keV. The coupling is eQVzz, for the ground level's tabulated quadrupole moment Q of +1270 mb (Stone, IAEA, INDC(NDS)-0833, 2021).", "The isomer shift is against a source in SmPd₃, from the density at the nucleus by a straight line that is fitted to the measured shifts of 17 sites. Thirteen of those sites are in closely related silicides, and none is in an oxide. In our tests on three metals, Vzz was 0.4 to 1.6 times the measured one.", "Spin–orbit coupling is left out, which can move the gradients at and beside Gd and I. In our tests it moved some heavy elements' by next to nothing, and Bi's in Bi₂Se₃ by over half.", "The gradients are those of the magnetic state, whose order, uneven filling of the orbitals or slight distortion can give a site a gradient or an asymmetry that the structure's symmetry forbids.", "The remaining notes are on the crystal's structure and ground state.", "The gap in r²SCAN+rVV10 is typically 20 to 30% too narrow, by our tests.", "With spin–orbit coupling a gap in r²SCAN+rVV10 is usually too narrow, so it needn't be nearer the real one than the gap without.", "r²SCAN+rVV10 can choose the wrong magnetic order, or give one to a crystal that really has none."], "caution": "The crystal's structure or ground state is in some doubt; see the notes after the results.", "structure": {"origin_choice": 2, "cell": {"a": 3.964, "c": 9.193}, "sites": [["Gd", "2c", 0.25, 0.25, 0.122], ["O", "2a", 0.75, 0.25, 0], ["I", "2c", 0.25, 0.25, 0.6741]], "relaxed_in": "r²SCAN+rVV10", "starting_structure": "a calculated one from the Alexandria database"}, "values": {"sites": {"Gd": {"isomer_shift_mm_per_s": 0.53, "quadrupole_coupling_mm_per_s": 6.87, "Vzz_1e21_V_per_m2": 15.6, "asymmetry": 0, "Vzz_axis": "along c"}}}, "ground_state": {"method": "r²SCAN+rVV10", "program": "dft", "energy_above_hull_meV_per_atom": 0, "magnetic_order": "antiferromagnetic"}, "notes_on_the_results": {"notes": ["No hyperfine field is given, since in our tests at Eu and Gd its contact part was 3 to 8 times the whole measured field.", "The remaining notes are on the crystal's structure and ground state.", "Learned potentials relaxed some other structures of this formula and put them higher, and DFT didn't calculate them, so one may still be lower."]}, "run_times": {"this_property": ["r²SCAN+rVV10 single point with electric field gradients (6 atoms, 256 k-points, spin-polarised): 85 s on 4 vCPUs (Intel Xeon)."]}}